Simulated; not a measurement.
{"formula": "C6H5IN2O2", "space_group": "P-1", "property": "effective masses", "method": {"name": "r²SCAN+rVV10 without spin–orbit coupling or phonons, as the bare bands' conductivity masses, averaged over each edge's carriers at 300 K", "program": "The DFT code and BoltzTraP2 26.3.1"}, "notes": ["A carrier's mass is the harmonic mean over directions.", "The distance to the next band is the least at one k-point, among the states within 0.1 eV of the edge.", "Coordinates of k are in the reciprocal axes of the conventional cell."], "caution": "The crystal's structure or ground state is in some doubt; see the notes after the results.", "values": {"electron_mass_mₑ": 4.1, "electron_masses_by_direction_mₑ": {"at 24° from [10−1]": 1.8, "at 19° from [1−11]": 7.9, "at 7° from b": 17}, "electron_density_of_states_mass_mₑ": 7.3, "effective_density_of_conduction_states_at_300_K_per_cm3": 5e+20, "conduction_bottom_at": "zone-boundary point k = (0.5, 0, 0.5)", "distance_to_the_next_conduction_band_eV": 0.13, "hole_mass_mₑ": 7.3, "hole_masses_by_direction_mₑ": {"at 14° from [111]": 4.8, "at 23° from [1−1−1]": 8.3, "at 8° from [01−1]": 12}, "hole_density_of_states_mass_mₑ": 8.6, "effective_density_of_valence_states_at_300_K_per_cm3": 6.3e+20, "valence_top_at": "near k = (0.16, −0.34, 0.38)", "distance_to_the_next_valence_band_eV": 0.09}, "structure": {"cell": {"a": 6.287, "b": 7.371, "c": 8.197, "alpha": 73.13, "beta": 85.88, "gamma": 86.13}, "sites": [["C", "2i", 0.0569, 0.1697, 0.1516], ["C", "2i", 0.0642, 0.6661, 0.1897], ["C", "2i", 0.1351, 0.2434, 0.848], ["C", "2i", 0.1444, 0.736, 0.886], ["C", "2i", 0.1981, 0.1633, 0.0132], ["C", "2i", 0.2029, 0.6562, 0.053], ["H", "2i", 0.0505, 0.1359, 0.408], ["H", "2i", 0.1085, 0.606, 0.3203], ["H", "2i", 0.2644, 0.0307, 0.329], ["H", "2i", 0.3547, 0.0937, 0.0361], ["H", "2i", 0.3594, 0.5866, 0.0774], ["O", "2i", 0.2304, 0.2957, 0.5613], ["O", "2i", 0.4683, 0.1653, 0.7432], ["N", "2i", 0.1105, 0.0788, 0.315], ["N", "2i", 0.2871, 0.2336, 0.7087], ["I", "2i", 0.3638, 0.7217, 0.6847]], "relaxed_in": "r²SCAN+rVV10", "starting_structure": "a measured one from the Crystallography Open Database"}, "ground_state": {"method": "r²SCAN+rVV10", "program": "dft", "energy_above_hull_meV_per_atom": 433, "magnetic_order": "none"}, "notes_on_the_results": {"notes": ["The remaining notes are on the crystal's structure and ground state.", "In our tests on crystals of molecules, so narrow a gap in r²SCAN+rVV10 was typically 25 to 40% narrower than HSE06's, which may itself be too narrow."], "on_the_method": {"known_error": "We have no test on crystals of molecules or on bands as narrow as its electrons' and holes', whose masses depend strongly on the functional, and whose real carriers often hop as small polarons."}}, "run_times": {"this_property": ["r²SCAN+rVV10 single point with band energies, 6 runs (32 atoms, 24 k-points): from 5 s (bands at 2 k-points) to 18 s (bands at 320 k-points) on 16 vCPUs (AMD EPYC), summing to 82 s.", "BoltzTraP2, band interpolation and Boltzmann transport (32 atoms, 4 bands, 605 irreducible k-points): 10 s on 4 vCPUs (Intel Xeon).", "Together these used 23 vCPU-minutes."]}}